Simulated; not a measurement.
{"formula": "FeBON", "space_group": "Pmc2_1", "property": "Bader charges", "method": {"name": "r²SCAN, with Bader's analysis of the density", "program": "our DFT code", "known_error": "In our tests on over 100 crystals, our DFT code's and VASP's mean charges of an element differed by 0.01 e in the median, and by about 0.3 e at most, in perchlorates, where our DFT code's match a calculation with all the electrons."}, "notes": ["A Bader charge is not an oxidation state: in a salt it's usually smaller, and in an alloy it also counts how the atoms share the space.", "Our own script averages the atoms' charges, and gives any maximum of the density on a bond between two like atoms of a non-metal or metalloid to those atoms.", "The remaining notes are on the crystal's structure and ground state.", "r²SCAN can choose the wrong magnetic order, or give one to a crystal that really has none."], "caution": "The crystal's structure or ground state is in some doubt; see the notes after the results.", "values": {"mean_charges_e": {"Fe": 1.12, "B": 2.34, "O": -1.54, "N": -1.93}, "mean_basin_volumes_Å3": {"Fe": 9.8, "B": 1.4, "O": 10.0, "N": 11.1}}, "structure": {"cell": {"a": 2.63, "b": 5.542, "c": 4.428}, "sites": [["Fe", "2a", 0, 0.1261, 0], ["B", "2b", 0.5, 0.3608, 0.4944], ["O", "2b", 0.5, 0.4012, 0.1504], ["N", "2a", 0, 0.2228, 0.5695]], "relaxed_in": "r²SCAN", "starting_structure": "a calculated one from the Open Quantum Materials Database"}, "ground_state": {"method": "r²SCAN", "program": "our DFT code", "energy_above_hull_meV_per_atom": null, "magnetic_order": "antiferromagnetic"}, "notes_on_the_results": {"notes": ["The remaining notes are on the crystal's structure and ground state.", "Without a U, the gap in r²SCAN of a compound with moments on an open d shell can be several times too narrow.", "The d electrons can settle in several states here, and a plain start needn't reach the lowest. So after a first relaxation and search of the magnetic orders, our DFT code searched for it, on coarse settings and with no symmetry imposed. The r²SCAN structure and order were then found again, starting from that search's orbitals, which may have less symmetry than the structure that is given. A lower state may still exist, as in a larger cell. The crystal isn't compared with competing phases, since their orbitals weren't searched in that way."]}, "run_times": {"this_property": ["Our DFT code, r²SCAN single point with Bader charges (16 atoms, 336 k-points, spin-polarised): 5.9 min on 4 vCPUs (Intel Xeon)."]}}